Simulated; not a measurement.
{"property": "hyperfine couplings of a paramagnetic defect, as ESR and ENDOR would see them", "host": "rutile GeO₂", "formula": "GeO2", "defect": "Ru on a site of Ge", "symbol": "Ru_Ge", "charge": -1, "spin_S": "1/2", "method": "Every coupling is calculated by DFT, and not measured, in the plane-wave PAW program VASP 6.6.1 (a patched build), with the tensors as in Szász, Hornos, Marsman and Gali (Phys. Rev. B 88, 075202). Each is under its method's name: the screened hybrid HSE06; DD-PBE0, an unscreened hybrid with a share of 1/ε∞ = 0.249 of exact exchange (with ε∞ from r²SCAN in our DFT code); the meta-GGA r²SCAN; or the GGA PBEsol. With less exact exchange a trapped carrier tends to spread further. The cell has 144 sites, on r²SCAN's lattice from our DFT code, with one mean-value k-point, a cutoff of 400 eV and the PAW files Ge_d_GW, O and Ru_sv_GW. The starting structure and the spin came from an earlier search over sites, shapes and spins, in r²SCAN and HSE06 in our DFT code. HSE06 relaxed it at that spin, aiming at forces under 0.05 eV/Å. Each method was then made self-consistent at that one structure and spin, from HSE06's orbitals. To show the one k-point's error, which is probably smaller in the hybrids, PBEsol was also run on a 2×2×2 Monkhorst–Pack mesh. The contact term includes VASP's perturbative term for the core's polarisation at O and Ru, which VASP finds with a GGA's potential in every method. It leaves out the frozen core's polarisation at Ge. The calculation is scalar-relativistic, with no spin–orbit coupling, and so has no g shift and no orbital term. It has no vibrations either. Nuclear spins, moments and abundances are from EasySpin's table, after Stone (IAEA INDC(NDS)-0658 and 0650).", "lab_check": "For transition-metal guests' own nuclei, the method missed its check against 28 measured couplings: HSE06's median error in a coupling's size was 39%, with 8 within 30%. DD-PBE0's was 39%, r²SCAN's 51% and PBEsol's 48%. Even the 16 d³ and d⁵ ions of V to Fe, which have little orbital moment, were all too small in size in HSE06, by 30 to 57%. The 5 d⁷ and d⁸ ions of Co, Ni and Cu, whose orbital term is left out, were all too large, by 15 to 216%. For nuclei other than transition-metal guests' own, the method passed its check against 73 measured couplings of 45 centres: HSE06's median error in a coupling's size was 7%, with 65 within 30%. DD-PBE0's was 7%, r²SCAN's 10% and PBEsol's 19%. HSE06's median error in 16 measured quadrupole couplings' sizes was 8%, and 58 of 71 centres had the point group of their source's model. Signs weren't checked, and many of the measured values were read from abstracts or from others' tables. Another 8 measured centres have no finished calculation.", "known_error": "In tests in HSE06 on a few centres, the largest coupling of the atom with the most spin changed by up to 7% in a cell twice as large (5 centres, in SiC, AlN, Si₃N₄ and HfO₂), by up to 3% with a higher cutoff and finer grids (9 centres), and by under 1% when relaxed further (10). In the first two of those tests, weaker couplings changed by up to 11% and 6%. All of those were at the Γ point. For five more centres in smaller cells of InGaZnO₄, In₂O₃ and ZnO, three of them at a mean-value point, the higher cutoff and finer grids changed none by over 4%. In narrower gaps the spin reaches further, and the errors are larger: for Se⁺ in Si, in PBEsol, 512 sites on a mesh changed the nearest Si's coupling by about 20%, and a weaker one by over a factor of two. Each PAW file was tested on a few small radicals or free ions, against all-electron X2C in PySCF in the same functional, with the coupling's operator by our own code. Each isotope below has VASP's error in a for the worst test with s-like spin, and for the worst with pure p or d spin, whose a comes from polarisation alone, where there was such a test. Those errors are percentages of the all-electron HSE06 value, and a positive one lies on the side away from zero. With p or d spin, much of r²SCAN's and PBEsol's difference from HSE06 in a is this error in the core's treatment, so b and the atoms' spins compare the functionals more fairly. The field gradients weren't tested in that way. Quadrupole couplings of B, Zn, Ga, Ge and In may be somewhat off. Searching 47 defects again, with three times the random moves, found a state that was over 0.1 eV lower at 5 of their 154 stable charges (3%), all in oxides.", "definitions": "Couplings are for H = S·A·I, with the state's whole spin S, and include the sign of the isotope's magnetic moment. The isotropic part a is the contact term. The axial part b is half of the dipolar principal value of largest size, so an axial tensor has a + 2b along its axis and a − b across it. At g = 2, 28.0 MHz splits a line by 1 mT. Vzz is the electric field gradient's principal value of largest size, and η is |Vxx − Vyy|/|Vzz|. In the methods other than HSE06, b and Vzz are from the principal values whose axes lie nearest to HSE06's. An atom's spin is the net spin, in electrons, of all the space that is nearer to it than to any other atom, so a vacancy's is shared among its neighbours. The parts by angular momentum are those within its PAW sphere, which misses much of a diffuse orbital and can take in some of a neighbour's. Places are in Å from the defect's middle. They and the axes are in the Cartesian frame of the primitive cell below. A small v is a vacancy.", "notes": ["Spin lies in the d shell of Ru. Except in high-spin d⁵ and octahedral d³, the missing orbital term can change its couplings by up to a factor of three, or even their sign.", "The quadrupole coupling of Ru may be somewhat off, through its PAW file."], "structure_in_HSE06": {"in_words": "One Ru lies on a 6-fold site of Ge, with 6 O at 1.98 to 2.00 Å.", "atoms_as_element_x_y_z_spin": ["Ru 0.00 0.00 0.00 0.83", "O 1.40 -1.40 0.00 0.05", "O -1.40 1.40 0.00 0.05", "O -0.89 -0.89 1.55 0.02", "O 0.89 0.89 1.55 0.02", "O 0.89 0.89 -1.55 0.02", "O -0.89 -0.89 -1.55 0.02"]}, "spin_on_all_atoms_by_element": {"HSE06": {"Ge": 0.0, "O": 0.17, "Ru": 0.83}, "DD-PBE0": {"Ge": 0.0, "O": 0.17, "Ru": 0.83}, "r²SCAN": {"Ge": -0.01, "O": 0.2, "Ru": 0.81}, "PBEsol": {"Ge": -0.01, "O": 0.24, "Ru": 0.76}, "PBEsol on the mesh": {"Ge": 0.0, "O": 0.24, "Ru": 0.76}}, "isotopes": {"¹⁰¹Ru": {"I": "5/2", "γ/2π_MHz/T": -2.195, "Q_barn": 0.46, "natural_abundance_percent": 17.06, "tests_on_radicals": {"with pure d spin": {"all_electron_a_in_HSE06_MHz": 149, "VASP's_error_percent": {"HSE06": 1, "r²SCAN": 4, "PBEsol": 0}}}}, "¹⁷O": {"I": "5/2", "γ/2π_MHz/T": -5.774, "Q_barn": -0.0256, "natural_abundance_percent": 0.038, "tests_on_radicals": {"with s-like spin": {"all_electron_a_in_HSE06_MHz": -275, "VASP's_error_percent": {"HSE06": 3, "r²SCAN": 15, "PBEsol": 6}}, "with pure p spin": {"all_electron_a_in_HSE06_MHz": -58.8, "VASP's_error_percent": {"HSE06": 5, "r²SCAN": 69, "PBEsol": 19}}, "VASP's_error_in_b_in_HSE06_percent": 2}}, "⁷³Ge": {"I": "9/2", "γ/2π_MHz/T": -1.49, "Q_barn": -0.19, "natural_abundance_percent": 7.73, "tests_on_radicals": {"with s-like spin": {"all_electron_a_in_HSE06_MHz": -209, "VASP's_error_percent": {"HSE06": -3, "r²SCAN": -4, "PBEsol": 0}}, "with pure p spin": {"all_electron_a_in_HSE06_MHz": -60.2, "VASP's_error_percent": {"HSE06": -12, "r²SCAN": -18, "PBEsol": 1}}, "VASP's_error_in_b_in_HSE06_percent": -1}}}, "about_the_shells": "No symmetry was imposed on the runs. The approximate point group has those of the crystal's operations that keep the nearby atoms within 0.07 Å (0.2 Å in a flexible network, if its bonds match), and the main spins and their couplings within 15%, in HSE06 or on a mesh if one was run. Spins and tensors are averaged over it, since the supercell and its k-point often have less symmetry than the defect. Where they split like nuclei by more than that, the group found is too low. A shell is the nuclei of one element that lie about as far from the defect's middle and whose principal values match within about 5% of the largest, by symmetry or by chance. Its values are their mean, and its place, neighbours and axis are those of one of them. Only the defect's own atoms, those with the most spin and the most strongly coupled are given, and none that lies nearly as close to the defect's image in the next cell. The values are for one frozen structure, whose spin can be gathered on fewer atoms than ESR finds. A real centre that hops or tunnels between like distortions shows their average, and one on another of the host's sites may differ.", "approximate_point_group": "D2h", "shells": [{"nucleus": "¹⁰¹Ru", "count": 1, "role": "the defect's own and the one with the most spin in HSE06", "place_Å": "0.00 0.00 0.00", "neighbours": "6 O at 1.98 to 2.00 Å", "spin_on_each_atom": {"HSE06": 0.833, "DD-PBE0": 0.833, "r²SCAN": 0.807, "PBEsol": 0.762, "PBEsol on the mesh": 0.761}, "spin_in_its_sphere_in_HSE06": {"s": 0.004, "p": 0.003, "d": 0.804}, "isotropic_a_MHz": {"HSE06": 77.3, "DD-PBE0": 80.6, "r²SCAN": 88.3, "PBEsol": 50.1, "PBEsol on the mesh": 50.2}, "core's_part_of_a_in_HSE06_MHz": 21.9, "axial_b_MHz": {"HSE06": 36.2, "DD-PBE0": 36.1, "r²SCAN": 31.2, "PBEsol": 35.5, "PBEsol on the mesh": 35.6}, "principal_values_in_HSE06_MHz": [150, 43.2, 39.1], "axis_of_b_in_HSE06": "0.00 0.00 1.00", "quadrupole_coupling_eQVzz/h_MHz": {"HSE06": -207, "DD-PBE0": -207, "r²SCAN": -189, "PBEsol": -186, "PBEsol on the mesh": -186}, "η_in_HSE06": 0.19}, {"nucleus": "¹⁷O", "count": 2, "place_Å": "-1.40 1.40 0.00", "from_the_nearest_atom_with_the_most_spin_Å": 1.98, "neighbours": "2 Ge at 1.84 Å and 1 Ru at 1.98 Å", "spin_on_each_atom": {"HSE06": 0.048, "DD-PBE0": 0.048, "r²SCAN": 0.054, "PBEsol": 0.062, "PBEsol on the mesh": 0.062}, "spin_in_its_sphere_in_HSE06": {"p": 0.03}, "isotropic_a_MHz": {"HSE06": 0.75, "DD-PBE0": 0.74, "r²SCAN": -3.82, "PBEsol": 1.49, "PBEsol on the mesh": 1.42}, "core's_part_of_a_in_HSE06_MHz": 5.61, "axial_b_MHz": {"HSE06": -7.66, "DD-PBE0": -7.65, "r²SCAN": -8.25, "PBEsol": -9.08, "PBEsol on the mesh": -9.12}, "principal_values_in_HSE06_MHz": [-14.6, 8.57, 8.24], "axis_of_b_in_HSE06": "0.71 0.71 0.00", "quadrupole_coupling_eQVzz/h_MHz": {"HSE06": 7.14, "DD-PBE0": 7.13, "r²SCAN": 6.92, "PBEsol": 6.82, "PBEsol on the mesh": 6.78}, "η_in_HSE06": 0.21}, {"nucleus": "¹⁷O", "count": 4, "place_Å": "-0.89 -0.89 -1.55", "from_the_nearest_atom_with_the_most_spin_Å": 2.0, "neighbours": "2 Ge at 1.83 to 1.85 Å and 1 Ru at 2.00 Å", "spin_on_each_atom": {"HSE06": 0.017, "DD-PBE0": 0.017, "r²SCAN": 0.021, "PBEsol": 0.026, "PBEsol on the mesh": 0.026}, "spin_in_its_sphere_in_HSE06": {"p": 0.01}, "isotropic_a_MHz": {"HSE06": 0.0, "DD-PBE0": 0.03, "r²SCAN": -1.93, "PBEsol": -0.12, "PBEsol on the mesh": -0.07}, "core's_part_of_a_in_HSE06_MHz": 1.9, "axial_b_MHz": {"HSE06": -3.49, "DD-PBE0": -3.48, "r²SCAN": -3.89, "PBEsol": -4.56, "PBEsol on the mesh": -4.53}, "principal_values_in_HSE06_MHz": [-6.97, 4.03, 2.95], "axis_of_b_in_HSE06": "0.71 -0.71 0.00", "quadrupole_coupling_eQVzz/h_MHz": {"HSE06": 7.64, "DD-PBE0": 7.62, "r²SCAN": 7.41, "PBEsol": 7.36, "PBEsol on the mesh": 7.39}, "η_in_HSE06": 0.54}, {"nucleus": "⁷³Ge", "count": 2, "place_Å": "0.00 0.00 2.89", "from_the_nearest_atom_with_the_most_spin_Å": 2.89, "neighbours": "6 O at 1.83 to 1.93 Å", "spin_on_each_atom": {"HSE06": -0.001, "DD-PBE0": -0.001, "r²SCAN": -0.001, "PBEsol": -0.001, "PBEsol on the mesh": -0.001}, "spin_in_its_sphere_in_HSE06": {"s": -0.001}, "isotropic_a_MHz": {"HSE06": 2.83, "DD-PBE0": 2.83, "r²SCAN": 4.86, "PBEsol": 4.03, "PBEsol on the mesh": 4.19}, "axial_b_MHz": {"HSE06": -0.1, "DD-PBE0": -0.1, "r²SCAN": -0.11, "PBEsol": -0.1, "PBEsol on the mesh": -0.1}, "principal_values_in_HSE06_MHz": [2.96, 2.91, 2.63], "axis_of_b_in_HSE06": "0.00 0.00 1.00", "quadrupole_coupling_eQVzz/h_MHz": {"HSE06": -26.9, "DD-PBE0": -27.0, "r²SCAN": -24.8, "PBEsol": -23.2, "PBEsol on the mesh": -23.5}, "η_in_HSE06": 0.36}, {"nucleus": "⁷³Ge", "count": 4, "place_Å": "2.21 -2.21 -1.44", "from_the_nearest_atom_with_the_most_spin_Å": 3.44, "neighbours": "6 O at 1.84 to 1.92 Å", "spin_on_each_atom": {"HSE06": 0.0, "DD-PBE0": 0.0, "r²SCAN": -0.001, "PBEsol": 0.0, "PBEsol on the mesh": 0.0}, "spin_in_its_sphere_in_HSE06": {"s": -0.001}, "isotropic_a_MHz": {"HSE06": 2.3, "DD-PBE0": 2.29, "r²SCAN": 4.07, "PBEsol": 4.05, "PBEsol on the mesh": 3.92}, "axial_b_MHz": {"HSE06": 0.04, "DD-PBE0": 0.04, "r²SCAN": 0.05, "PBEsol": 0.05, "PBEsol on the mesh": 0.05}, "principal_values_in_HSE06_MHz": [2.39, 2.27, 2.25], "quadrupole_coupling_eQVzz/h_MHz": {"HSE06": 24.4, "DD-PBE0": 24.5, "r²SCAN": 22.8, "PBEsol": 21.9, "PBEsol on the mesh": 21.8}, "η_in_HSE06": 0.7}, {"nucleus": "¹⁷O", "count": 8, "place_Å": "3.57 -0.85 -1.44", "from_the_nearest_atom_with_the_most_spin_Å": 3.94, "neighbours": "3 Ge at 1.87 to 1.92 Å", "spin_on_each_atom": {"HSE06": 0.001, "DD-PBE0": 0.001, "r²SCAN": 0.001, "PBEsol": 0.001, "PBEsol on the mesh": 0.001}, "isotropic_a_MHz": {"HSE06": -0.74, "DD-PBE0": -0.74, "r²SCAN": -0.82, "PBEsol": -1.07, "PBEsol on the mesh": -1.03}, "core's_part_of_a_in_HSE06_MHz": 0.06, "axial_b_MHz": {"HSE06": -0.28, "DD-PBE0": -0.28, "r²SCAN": -0.31, "PBEsol": -0.36, "PBEsol on the mesh": -0.37}, "principal_values_in_HSE06_MHz": [-1.3, -0.47, -0.44], "axis_of_b_in_HSE06": "0.89 -0.14 -0.44", "quadrupole_coupling_eQVzz/h_MHz": {"HSE06": 7.97, "DD-PBE0": 7.96, "r²SCAN": 7.78, "PBEsol": 7.73, "PBEsol on the mesh": 7.76}, "η_in_HSE06": 0.04}, {"nucleus": "¹⁷O", "count": 2, "place_Å": "3.08 -3.08 0.00", "from_the_nearest_atom_with_the_most_spin_Å": 4.36, "neighbours": "3 Ge at 1.88 to 1.89 Å", "spin_on_each_atom": {"HSE06": 0.0, "DD-PBE0": 0.0, "r²SCAN": 0.0, "PBEsol": 0.0, "PBEsol on the mesh": 0.0}, "isotropic_a_MHz": {"HSE06": 1.01, "DD-PBE0": 1.0, "r²SCAN": 1.17, "PBEsol": 0.96, "PBEsol on the mesh": 0.87}, "core's_part_of_a_in_HSE06_MHz": -0.05, "axial_b_MHz": {"HSE06": -0.12, "DD-PBE0": -0.11, "r²SCAN": -0.17, "PBEsol": -0.23, "PBEsol on the mesh": -0.23}, "principal_values_in_HSE06_MHz": [1.24, 1.02, 0.79], "quadrupole_coupling_eQVzz/h_MHz": {"HSE06": 7.8, "DD-PBE0": 7.78, "r²SCAN": 7.62, "PBEsol": 7.58, "PBEsol on the mesh": 7.56}, "η_in_HSE06": 0.09}, {"nucleus": "¹⁷O", "count": 4, "place_Å": "-1.36 1.36 2.88", "from_the_nearest_atom_with_the_most_spin_Å": 3.47, "neighbours": "3 Ge at 1.86 to 1.93 Å", "spin_on_each_atom": {"HSE06": 0.0, "DD-PBE0": 0.0, "r²SCAN": 0.0, "PBEsol": 0.001, "PBEsol on the mesh": 0.001}, "isotropic_a_MHz": {"HSE06": 0.65, "DD-PBE0": 0.65, "r²SCAN": 0.85, "PBEsol": 0.98, "PBEsol on the mesh": 0.97}, "core's_part_of_a_in_HSE06_MHz": 0.05, "axial_b_MHz": {"HSE06": 0.2, "DD-PBE0": 0.2, "r²SCAN": 0.26, "PBEsol": 0.26, "PBEsol on the mesh": 0.25}, "principal_values_in_HSE06_MHz": [1.06, 0.62, 0.28], "quadrupole_coupling_eQVzz/h_MHz": {"HSE06": 7.95, "DD-PBE0": 7.94, "r²SCAN": 7.78, "PBEsol": 7.73, "PBEsol on the mesh": 7.72}, "η_in_HSE06": 0.01}], "agreement_between_methods": {"about": "Each is against HSE06. The overlap is 1 − Σ|s − s′|/Σ(|s| + |s′|) over all atoms, and is 1 where their spins are the same. The counts and the mean are over the shells above that have a principal value of 5 MHz or more in HSE06, and the mean is of the changes' sizes, in the principal value whose axis lies nearest to that of HSE06's largest. DD-PBE0 has nearly HSE06's share of exact exchange in this host, so their agreement is little test.", "DD-PBE0": {"overlap_of_the_atoms'_spins": 1.0, "shells_with_the_same_sign_of_a": "3 of 3", "same_strongest_shell": true, "mean_change_in_the_largest_principal_value_percent": 1}, "r²SCAN": {"overlap_of_the_atoms'_spins": 0.97, "shells_with_the_same_sign_of_a": "1 of 3", "same_strongest_shell": true, "mean_change_in_the_largest_principal_value_percent": 27}, "PBEsol": {"overlap_of_the_atoms'_spins": 0.93, "shells_with_the_same_sign_of_a": "2 of 3", "same_strongest_shell": true, "mean_change_in_the_largest_principal_value_percent": 22}}, "host_crystal": {"space_group": "P4_2/mnm", "primitive_cell_Å": ["0.0000 0.0000 2.8701", "4.4116 0.0000 0.0000", "0.0000 4.4116 0.0000"], "supercell_matrix": [[3, 0, 2], [-3, 2, 0], [-3, 0, 2]], "nearest_image_Å": 12.3}, "run_times": ["a rough start in PBEsol or PBEsol+U, an HSE06 relaxation, and the couplings in HSE06 and then in the three other methods, and in PBEsol on a mesh, in VASP (144 atoms): 16,694 s on 16 vCPUs (AMD EPYC)."]}